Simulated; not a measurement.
{"formula": "BaSr3", "space_group": "R-3m", "property": "Bader charges", "method": {"name": "r²SCAN, with Bader's analysis of the density", "program": "our DFT code", "known_error": "In our tests on over 100 crystals, our DFT code's and VASP's mean charges of an element differed by 0.01 e in the median, and by about 0.3 e at most, in perchlorates, where our DFT code's match a calculation with all the electrons."}, "notes": ["A Bader charge is not an oxidation state: in a salt it's usually smaller, and in an alloy it also counts how the atoms share the space.", "Our own script averages the atoms' charges, and gives any maximum of the density on a bond between two like atoms of a non-metal or metalloid to those atoms.", "Electrons between the atoms, as in an electride, count as an atom's unless the density has a maximum there."], "caution": "The crystal's structure or ground state is in some doubt; see the notes after the results.", "values": {"mean_charges_e": {"Ba": 0.26, "Sr": -0.09}, "mean_basin_volumes_Å3": {"Ba": 54.2, "Sr": 58.9}}, "structure": {"cell": {"a": 13.769, "c": 4.218}, "sites": [["Ba", "3a", 0, 0, 0], ["Sr", "9e", 0.5, 0, 0]], "relaxed_in": "r²SCAN", "starting_structure": "a calculated one from the Alexandria database"}, "ground_state": {"method": "r²SCAN", "program": "our DFT code", "energy_above_hull_meV_per_atom": 20, "magnetic_order": "none"}, "notes_on_the_results": {"notes": ["The remaining notes are on the crystal's structure and ground state.", "In the search of magnetic orders, one start lost its moments as it relaxed, and ended about 23 meV per atom below the ground state that is given, in another structure. So the crystal has a lower form."]}, "run_times": {"this_property": ["Our DFT code, r²SCAN single point with Bader charges (4 atoms, 1,024 k-points): 19 s on 4 vCPUs (AMD EPYC)."]}}